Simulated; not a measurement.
{"formula": "C8H24Cl6N2Re", "space_group": "Fm-3m", "property": "electric field gradients and quadrupole couplings", "method": {"name": "r²SCAN+rVV10", "program": "dft", "known_error": "In our tests on 74 crystals, none a known magnet or with a U, 83 quadrupole couplings lay typically 10% from the measured ones, but small ones can be far off, and in four salts with nearly degenerate d orbitals Fe's Mössbauer splittings were mostly 1.6 to 3 times too large."}, "notes": ["The gradients are for atoms at rest. Vzz is the tensor's principal value of largest size. A coupling is the size of eQVzz/h, for the isotope's tabulated quadrupole moment Q (Stone, IAEA, INDC(NDS)-0833, 2021).", "Spin–orbit coupling is left out, which can move the gradients at and beside Re. In our tests it moved some heavy elements' by next to nothing, and Bi's in Bi₂Se₃ by over half.", "The gradients are those of the magnetic state, whose order, uneven filling of the orbitals or slight distortion can give a site a gradient or an asymmetry that the structure's symmetry forbids. Where it makes a site's atoms differ, the largest is given. An NQR line leaves out the hyperfine field of that order, which would split it.", "Our tests had no ²H, and no ¹⁴N in a molecule. Where water or a CH₃, NH₃ or NH₄ group turns, a measured coupling is an average, and can be far smaller.", "The remaining notes are on the crystal's structure and ground state.", "Without a U, the gap in r²SCAN+rVV10 of a compound with moments on an open d shell can be several times too narrow.", "With spin–orbit coupling a gap in r²SCAN+rVV10 is usually too narrow, so it needn't be nearer the real one than the gap without.", "The magnetic orders were compared without spin–orbit coupling, which is strong on Re, and can change which is lowest.", "r²SCAN+rVV10 can choose the wrong magnetic order, or give one to a crystal that really has none."], "caution": "The crystal's structure or ground state is in some doubt; see the notes after the results.", "structure": {"cell": {"a": 12.864}, "sites": [["N", "8c", 0.25, 0.25, 0.25], ["H", "96k", 0.1348, 0.1348, 0.2668], ["Re", "4a", 0, 0, 0], ["C", "32f", 0.317, 0.317, 0.317], ["Cl", "24e", 0.1839, 0, 0]], "relaxed_in": "r²SCAN+rVV10", "starting_structure": "a measured one from the Crystallography Open Database"}, "values": {"sites": {"N": {"Vzz_1e21_V_per_m2": 0.0}, "H": {"Vzz_1e21_V_per_m2": 2.64, "asymmetry": 0.09, "isotope": "2H", "quadrupole_coupling_size_MHz": 0.183, "highest_NQR_line_MHz": 0.141}, "Re": {"Vzz_1e21_V_per_m2": 0.0}, "C": {"Vzz_1e21_V_per_m2": 4.2, "asymmetry": 0.0}, "Cl": {"Vzz_1e21_V_per_m2": 15.1, "asymmetry": 0.0, "Vzz_axis": "along ⟨100⟩ (towards a neighbouring Re)", "isotope": "35Cl", "quadrupole_coupling_size_MHz": 29.8, "highest_NQR_line_MHz": 14.9}}}, "ground_state": {"method": "r²SCAN+rVV10", "program": "dft", "energy_above_hull_meV_per_atom": 100, "magnetic_order": "ferromagnetic", "kind_of_order_is_decided_in_this_method": false}, "notes_on_the_results": {"notes": ["Among the atoms of Cl, Vzz lies along 3 different directions.", "By Löwdin's projections, Cl's p orbital along the axis of Vzz holds 1.66 electrons, and the two across it 1.92 each on average. These counts move charge from anions to cations, so they compare only between sites with like neighbours, and to about 0.03 electron. In our tests such counts followed large changes of a gradient, but not always those of about 10%.", "The remaining notes are on the crystal's structure and ground state.", "The magnetic order is undecided, since the lowest states are too close to rank with confidence. The spins lie 9.1 Å or more apart and hardly couple, so they would be paramagnetic at all but the lowest temperatures."]}, "run_times": {"this_property": ["r²SCAN+rVV10 single point with electric field gradients (41 atoms, 4×4×4 k-mesh, spin-polarised): 21 s on 16 vCPUs (AMD EPYC).", "r²SCAN+rVV10 single point (41 atoms, 4×4×4 k-mesh, spin-polarised): 30 s on 16 vCPUs (AMD EPYC).", "Together these used 14 vCPU-minutes."]}}